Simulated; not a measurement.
{"property": "adsorption energy", "adsorbate": "ZnEt2", "adsorbate_name": "diethylzinc", "adsorbate_formula": "C4H10Zn", "surface": "bare tetragonal SrTiO₃(001), TiO₂-ended", "series": ["Adsorption of ZnEt2 on bare TiO₂ and SrTiO₃, changing the form and face"], "definition": "The energy of the slab with one adsorbate, less those of the relaxed clean slab and the free adsorbate, so that a negative one means binding. It has no zero-point, thermal or spin–orbit term.", "method": "Plane-wave PAW DFT, with a dipole correction and Gaussian smearing of 0.01 eV, extrapolated to none. r²SCAN+rVV10 relaxed the slabs at a cutoff of 570 eV with a shifted 2×2 mesh. rev-vdW-DF2, RPBE-D3, HSE06-D3 and ωB97M-V are self-consistent single points on those structures, at 510 eV (570 for ωB97M-V). D3 is the dftd3 library's, with zero damping for RPBE and Becke–Johnson damping for HSE06. The free adsorbate is in a box, at Γ, relaxed from a conformer that the learned potential OrbMol chose. The DFT code's cutoffs are the middle of a smooth edge, and its single points have its search for lower electronic states. The slab's runs have no spin, and that with the adsorbate was tested for a magnetic state.", "slab": "The slab was cut from the bulk crystal, with 5 planes, of which the lowest 2 are held. Its back is bare and relaxed. Its cell has 24 Ti, 64 O and 16 Sr, and one adsorbate on one side, which is 0.83 per nm².", "search": "The learned potential PET-MAD with D3 and another learned potential proposed poses from 240 starts and 48 further moves. DFT took a few steps in 13 trials, and went on to relax 7. The search was for the whole molecule, and didn't look for its reactions, whose products may lie much lower. Starts were put in contact, so a barrier may lie between the gas and a structure here.", "known_errors": "Against 25 measured energies of small molecules on bare MgO, TiO₂ and ZnO, r²SCAN+rVV10 passed our check. It missed them by 0.12 eV on average (20% of their mean), always binding too strongly, and changes between like cases by 0.08 eV (23%). The other methods' errors in the energies were 9% in rev-vdW-DF2, 17% in RPBE-D3, 24% in HSE06-D3 and 19% in ωB97M-V. None of those adsorbates had Zn, so this case counts as unchecked. In 76 adsorptions of molecules on silicon and, less often, its oxide and nitride, mostly weak ones, the mean differences from our values corrected to CCSD(T) were 8% (0.05 eV) for r²SCAN+rVV10, 10% for rev-vdW-DF2, 12% for ωB97M-V, 15% for RPBE-D3 and 17% for HSE06-D3. In 70 random cases, two searches that were at least as thorough as this one differed by over 0.05 eV in five (by up to 1.2 eV, or about 50%), and in a sixth only one of them found a minimum with the molecule whole. So a lower structure is missed in a few per cent or more. In 25 cases, 1.3 to 2 times the area moved the energy by 0.02 eV on average (1%), and 0.19 at most. In 27 cases on nine crystalline faces, a slab half as thick again moved it by 0.01 eV on average (1%) and 0.08 at most, but on rutile TiO₂(110) the thickness moved it by up to 0.3 eV (12%).", "notes": ["This slab is the plain cut of the crystal's low-temperature form, and leaves out any reconstruction of the real face."], "adsorption_energy_eV": {"r²SCAN+rVV10": -1.64, "rev-vdW-DF2": -1.22, "RPBE-D3": -1.17, "HSE06-D3": -1.82, "ωB97M-V": -1.59}, "agreement": "The 5 functionals agree on the sign. They span 0.65 eV, or 40% of r²SCAN+rVV10's value.", "lower_product_from_another_start": {"about": "So in r²SCAN+rVV10 the whole adsorbate is at best metastable. The barrier to this wasn't calculated and may be high, and other products may lie lower.", "binding": "It is split into C2H5Zn (bonded to the surface's O) and C2H5 (bonded to the surface's Ti). Within the adsorbate 1 Zn–C bond opened.", "energy_from_the_same_zero_eV": {"r²SCAN+rVV10": -1.78, "rev-vdW-DF2": -1.23, "RPBE-D3": -1.22, "HSE06-D3": -1.95, "ωB97M-V": -1.88}}, "log10_of_the_desorption_rate_per_s": {"about": "Only an estimate, which takes the binding energy for the barrier. Its prefactor of 1e16 per second is assumed, and could be off by two or three powers of ten. Each 0.1 eV of error in the energy is about another, and r²SCAN+rVV10 mostly binds too strongly, so the true rate is probably higher, and may lie outside the range. A reaction may come first.", "150 °C": {"r²SCAN+rVV10": -4, "range_over_the_functionals": [-6, 2]}, "300 °C": {"r²SCAN+rVV10": 2, "range_over_the_functionals": [0, 6]}}, "in_r²SCAN+rVV10": {"geometry": {"about": "A bond here is a distance within 0.4 Å of the sum of two covalent radii, or 0.3 Å with H.", "binding": "Its Zn is bonded to 1 O of the surface; 2 of its C are each bonded to 1 Ti of the surface; 2 of its H are each bonded to 1 Ti of the surface.", "bonds_to_the_surface": {"adsorbate Zn (which had bonds to 2 C) to surface O (which had bonds to 2 Sr and 2 Ti)": {"ang": [1.95], "bond_index_ICOBI": [0.15]}, "adsorbate C (which had bonds to 1 C, 2 H and 1 Zn) to surface Ti (which had bonds to 5 O)": {"ang": [2.61, 2.61], "bond_index_ICOBI": [0.23, 0.22]}, "adsorbate H (which had bonds to 1 C) to surface Ti (which had bonds to 5 O)": {"ang": [2.19, 2.2], "bond_index_ICOBI": [0.04, 0.04]}}, "height_of_its_lowest_Zn_over_the_outermost_O_and_Ti_ang": 1.86, "its_most_changed_bonds_free_and_adsorbed_ang": {"Zn–C": [[1.93, 1.996], [1.93, 1.994]]}, "angles_free_and_adsorbed_deg": {"at its bonded Zn": [[179.8], [135.3]]}, "largest_move_in_the_slab_but_for_H_ang": {"Ti": 0.17}, "shortest_distance_to_its_periodic_images_ang": 4.76}, "parts_of_the_energy_eV": {"straining_the_slab": 0.32, "straining_the_adsorbate": 0.57, "between_its_periodic_images_without_the_slab": 0.0, "joining_the_two_in_those_shapes": -2.53}, "rVV10's_term_within_the_whole_eV": -0.47, "bader_charges_e": {"net_on_the_adsorbate's_atoms": 0.07, "at_its_closest_bonds_before_and_after": {"adsorbate Zn (which had bonds to 2 C)": [0.78, 0.92], "surface O (which had bonds to 2 Sr and 2 Ti)": [-1.25, -1.32], "adsorbate C (which had bonds to 1 C, 2 H and 1 Zn)": [-0.31, -0.38], "adsorbate H (which had bonds to 1 C)": [-0.03, -0.04]}}, "dipole_of_the_free_adsorbate_debye": 0.04, "shift_of_the_vacuum_level_on_adsorption_eV": -0.19, "other_relaxed_structures": [{"binding": "1 of its C is bonded to 1 Ti of the surface; its Zn is bonded to 2 O and 1 Ti of the surface; 1 of its H is bonded to 1 Ti of the surface.", "closest_bonds": ["adsorbate C (which had bonds to 1 C, 2 H and 1 Zn) to surface Ti (which had bonds to 5 O), 2.22 Å", "adsorbate Zn (which had bonds to 2 C) to surface Ti (which had bonds to 5 O), 2.69 Å"], "energy_from_the_same_zero_eV": -1.63}], "structure": {"about": "In Å, from the slab's nearest atom, with z along the outward normal.", "cell_ang": [[11.005, 0.0, 0.0], [0.0, 11.005, 0.0], [0.0, 0.0, 32.0]], "adsorbate": ["Zn 0.03 0.03 1.95", "C 2.47 -0.56 3.43", "C 1.33 -1.28 2.71", "H 3.05 -1.24 4.07", "H 3.17 -0.13 2.71", "H 2.11 0.26 4.06", "H 0.67 -1.77 3.44", "H 1.74 -2.15 2.18", "C -2.39 0.60 3.50", "C -1.29 1.33 2.71", "H -1.97 -0.15 4.17", "H -2.98 1.30 4.10", "H -3.08 0.09 2.82", "H -1.75 2.16 2.15", "H -0.63 1.87 3.39"], "nearest_atoms_of_the_slab": ["O 0.00 0.00 0.00", "Ti 1.36 -1.52 0.12", "Ti -1.53 1.38 0.11", "O -2.78 2.77 0.08", "O 2.77 -2.77 0.09", "O 2.77 0.00 0.10", "O -2.74 0.02 0.14", "O 0.02 -2.75 0.14", "O 0.00 2.77 0.12", "Ti 4.02 1.35 0.03", "Ti -4.24 -1.41 0.03", "O 5.52 0.01 0.12", "Ti 4.08 -4.22 0.01", "Ti -4.23 4.09 0.01", "O 2.75 2.74 0.13"]}}, "orbital_levels_from_the_vacuum_eV": {"about": "A thin slab's edges differ from a thick crystal's, and may be those of either face. An empty level within 1.2 eV of the vacuum is left out.", "r²SCAN+rVV10": {"clean_slab_over_the_whole_zone": {"highest_filled": -5.5, "lowest_empty": -3.78}, "free_adsorbate": {"highest_filled": -5.64}, "clean_slab_on_the_mesh": {"highest_filled": -5.65, "lowest_empty": -3.76}, "with_the_adsorbate_on_the_mesh": {"highest_filled": -5.46, "lowest_empty": -3.59, "shares_of_those_on_the_adsorbate": [0.0, 0.0]}}, "HSE06": {"clean_slab_over_the_whole_zone": {"highest_filled": -6.16, "lowest_empty": -3.3}, "free_adsorbate": {"highest_filled": -6.17}, "clean_slab_on_the_mesh": {"highest_filled": -6.31, "lowest_empty": -3.28}, "with_the_adsorbate_on_the_mesh": {"highest_filled": -6.17, "lowest_empty": -3.15, "shares_of_those_on_the_adsorbate": [0.0, 0.0]}}}, "runs_below": "They are those on the slab with its adsorbate, and any that ran out of memory. The references' had like inputs, and are left out with their warnings. The first steps were stopped after six on purpose, which the DFT code can call a failure.", "run_times": ["run in the DFT code that needed more memory: 34 s on 8 vCPUs (AMD EPYC).", "relaxations with a learned potential, and not DFT (119 atoms): 35 s on one shared H100.", "search for poses with the learned potential PET-MAD-S 1.6.0 and D3 (119 atoms): 2,183 s on 16 vCPUs (AMD EPYC).", "r²SCAN+rVV10 first steps from several poses in the DFT code, 4 runs (119 atoms): 935 to 1,759 s each on 8 vCPUs (Intel Xeon).", "r²SCAN+rVV10 relaxation, 7 runs (119 atoms): 309 to 897 s each on 8 vCPUs (AMD EPYC, Intel Xeon).", "r²SCAN+rVV10 single point, 3 runs (119 atoms): 283 to 842 s each on 16 vCPUs (AMD EPYC, Intel Xeon).", "rev-vdW-DF2 and RPBE single points, 2 runs (119 atoms): 114 to 250 s each on 8 vCPUs (AMD EPYC, Intel Xeon).", "HSE06 single point, 2 runs (119 atoms): 940 to 994 s each on 16 vCPUs (AMD EPYC).", "run in the DFT code that needed more memory, 2 runs: 2,358 to 2,496 s each on 16 vCPUs (AMD EPYC).", "ωB97M-V single point, 2 runs (119 atoms): 1,552 to 2,188 s each on 32 vCPUs (AMD EPYC, Intel Xeon)."]}